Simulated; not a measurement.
{"formula": "K3NpO4(OH)2", "space_group": "Pccn", "property": "Mössbauer parameters", "of": {"nucleus": "237Np"}, "method": {"name": "r²SCAN", "program": "dft", "known_error": "In our tests its isomer shifts missed 6 measured ones by 6 mm/s on average, of a range of 92."}, "notes": ["The parameters are for atoms at rest. They are calculated with harder PAW data than usual. Velocities are for the γ ray of 59.54 keV. The coupling is eQVzz, for the ground level's tabulated quadrupole moment Q of +3886 mb (Stone, IAEA, INDC(NDS)-0833, 2021).", "The isomer shift is against NpAl₂, from the density at the nucleus by a straight line that is fitted to the measured shifts of 6 sites. So few sites, of which only one is in a metal, make the known error itself unsure. The one of Np(VI) was missed by 16 mm/s when it was left out of the fit. We haven't compared this nucleus's calculated couplings with measured ones.", "Spin–orbit coupling is left out, which can move the gradients at and beside Np. In our tests it moved some heavy elements' by next to nothing, and Bi's in Bi₂Se₃ by over half.", "The remaining notes are on the crystal's structure and ground state.", "Where empty 5f levels set the gap, that in r²SCAN can be far narrower than a hybrid functional's, and we haven't tested it against measurement.", "With spin–orbit coupling a gap in r²SCAN is usually too narrow, so it needn't be nearer the real one than the gap without."], "caution": "The crystal's structure or ground state is in some doubt; see the notes after the results.", "values": {"sites": {"Np": {"isomer_shift_mm_per_s": -79, "quadrupole_coupling_mm_per_s": -127.68, "Vzz_1e21_V_per_m2": -65.3, "asymmetry": 0.16, "Vzz_axis": "at 87° to its shortest bond (to O)"}}}, "structure": {"cell": {"a": 9.95, "b": 10.878, "c": 6.636}, "sites": [["K", "4c", 0.25, 0.25, 0.0901], ["K", "8e", 0.0866, 0.6563, 0.0082], ["Np", "4a", 0, 0, 0], ["O", "8e", 0.0609, 0.1392, 0.853], ["O", "8e", 0.1225, 0.0615, 0.281], ["O", "8e", 0.1455, 0.5972, 0.4011], ["H", "8e", 0.2084, 0.0206, 0.2979]], "relaxed_in": "r²SCAN", "starting_structure": "a calculated one from the Materials Project"}, "ground_state": {"method": "r²SCAN", "program": "dft", "energy_above_hull_meV_per_atom": 0, "magnetic_order": "none"}, "notes_on_the_results": {"notes": ["The remaining notes are on the crystal's structure and ground state.", "The ground state's band edges weren't searched for again with spin–orbit coupling, so its gap with that may be too wide."]}, "run_times": {"this_property": ["r²SCAN single point with electric field gradients (48 atoms, 60 k-points, 800 eV cutoff): 69 s on 16 vCPUs (AMD EPYC)."]}}